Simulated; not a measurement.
{"formula": "BaTa2O6", "space_group": "Pbam", "property": "large polarons", "method": {"name": "r²SCAN, by Fröhlich's model and Feynman's solution of it, from the band masses, the Born charges and the vibrations at Γ", "program": "dft", "known_error": "In our tests on six simple semiconductors and halides, the electrons' coupling lay within 20% of the value that follows from measurements in five (listed by Devreese, arXiv:cond-mat/0004497) and was half of it in CuCl (whose measured phonon we took from memory), and holes, edges of d or f bands and compounds of Pb, Bi or Po weren't tested."}, "notes": ["Spin–orbit coupling is left out. Where an edge is made of the levels of Ta, other than s levels, it can change that carrier's mass severalfold, and the other values change with the mass.", "Masses are in electron masses, at the polar phonons' energy from each band edge, and α is the Fröhlich coupling. The model leaves out short-range forces, which can trap a carrier whatever its α.", "Here k is in the reciprocal vectors of the cell that is given.", "The remaining notes are on the crystal's structure and ground state.", "In a wide-gap oxide of Ti, V, Nb, Ta, Mo or W, the gap in r²SCAN is typically 0 to 15% below the measured edge of absorption, by our tests."], "values": {"electron_frohlich_coupling": 4.1, "electron_polaron_binding_meV": 306, "electron_polaron_mass_m_e": null, "hole_frohlich_coupling": 4.28, "hole_polaron_binding_meV": 319, "hole_polaron_mass_m_e": null, "mean_longitudinal_polar_phonon_meV": 72}, "structure": {"cell": {"a": 6.096, "b": 10.451, "c": 3.916}, "sites": [["Ba", "2a", 0, 0, 0], ["Ta", "4h", 0.0513, 0.3503, 0.5], ["O", "4g", 0.086, 0.3474, 0], ["O", "4h", 0.1186, 0.8026, 0.5], ["O", "4h", 0.196, 0.5359, 0.5]], "relaxed_in": "r²SCAN", "starting_structure": "a guess, made by putting other elements into another crystal's structure, and relaxing or resizing it with learned potentials"}, "ground_state": {"method": "r²SCAN", "program": "dft", "energy_above_hull_meV_per_atom": 0, "magnetic_order": "none"}, "notes_on_the_results": {"notes": ["ε∞ is 4.51 and ε₀ is 41.9, and 1/ε∞ − 1/ε₀, as a mean over directions, is 0.195. The longitudinal polar modes that screen most lie between 35 and 104 meV.", "Electrons, at Γ: the conductivity mass is 1.7, and α uses ⟨√m⟩² = 2.1. Summed over the polar modes, α is 4.10, and with a mean phonon of 70 meV the length √(ħ/2mω) is 5.0 Å. The polaron is bound by 306 meV, and its mass is 5.1. With the band's anisotropy, the coupling adds to the polaron's mass, to first order, as α = 4.62 would in a round band. By direction and band, the masses run from about 1.0 to 4.6 or more, so one mass stands for them only roughly. So heavy a carrier, with so short a length, may really be a small polaron, which this model doesn't describe. The band is no ellipsoid, and by a rough estimate its warping could change the polaron's mass by over a fifth. So the polaron's mass counts as no value.", "Holes, at the zone-boundary point k = (0, 0, 0.5): the conductivity mass is 2.3, and α uses ⟨√m⟩² = 2.3. Summed over the polar modes, α is 4.28, and with a mean phonon of 70 meV the length √(ħ/2mω) is 4.8 Å. The polaron is bound by 319 meV, and its mass is 7.7. With the band's anisotropy, the coupling adds to the polaron's mass, to first order, as α = 5.05 would in a round band. By direction and band, the masses run from about 0.96 to 6.5 or more, so one mass stands for them only roughly. So heavy a carrier, with so short a length, may really be a small polaron, which this model doesn't describe. The band is no ellipsoid, and by a rough estimate its warping could change the polaron's mass by over a fifth. So the polaron's mass counts as no value. Another valley at a point near k = (0.45, 0, 0.5), 0.06 eV further from the gap, is left out.", "Each band within 0.12 eV of an edge is calculated out to 0.4 Å⁻¹ from it, and interpolated smoothly between the calculated directions. The conductivity mass is from the carriers' mean squared speed in those bands, by Boltzmann's weights. Their kT is set to two fifths of the phonons' energy, so that a parabolic band's current would be carried at that energy.", "For the coupling and the range of masses, a band is taken as a parabola in each direction, which understates α and the polaron's mass where it flattens further out. Where it doesn't reach the phonons' energy, the parabola is fitted where it comes nearest to that, and is rough. In the coupling, a split-off band counts by its Boltzmann factor at 300 K, or is left out if it's over 0.04 eV away and flat in some direction. A polaron's mass is the conductivity mass times the factor that Feynman's whole solution gives for the ellipsoid that best fits its band."]}, "run_times": {"this_property": ["r²SCAN DFPT Γ-point phonons, permittivity and Born charges with their ground state (18 atoms, 40 k-points, 240-point k-mesh for the field's response in a reduced basis): 3.2 min on 16 vCPUs (AMD EPYC).", "r²SCAN single point with band energies, 2 runs (18 atoms, 40 k-points, bands at 56 k-points): 4 to 10 s each on 16 vCPUs (AMD EPYC).", "r²SCAN single point with band energies, 3 runs (18 atoms, 40 k-points): from 12 s (bands at 11 k-points) to 14 s (bands at 17 k-points) on 4 vCPUs (Intel Xeon), summing to 38 s.", "Together these used 58 vCPU-minutes."]}}